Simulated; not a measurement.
{"title": "Diffusion of Os through Al, by vacancies", "series": ["Guests in Al, on the host's site", "Os in elemental metals, on the host's site"], "method": "Plane-wave PAW DFT in our DFT code, in a neutral periodic cell of the ideal crystal, of fixed size, at 0 K, with no zero-point energy or spin–orbit coupling. The learned potential PET-MAD-S 1.6 proposed starting structures, and gives none of the values. r²SCAN relaxed them with quicker settings: a 2×2×2 k-mesh, a smearing of 0.2 eV, coarser grids, larger cores for a host's late metals, and plane waves that fade out around 390 eV. r²SCAN's energies are single points at those structures, on a 9×9×9 mesh (interpolated from a coarser one) with that cutoff at 570 eV and a search for lower electronic and magnetic states, and are extrapolated from a smearing of 0.1 eV to none. PBEsol, RPBE and optB86b-vdW gave single points on the coarse mesh, with spin only where r²SCAN has moments and with those structures stretched to each one's own lattice, and take r²SCAN's correction for the mesh.", "search": "The potential found 3 forms and tried 31 paths between them. r²SCAN then made 4 relaxations, screened the saddles that could matter by single points, and made 2 climbing-image elastic bands, from bent starts. No saddle's vibrations were calculated. The search allows one vacancy, within 5.1 Å of the guest, and at most one host atom on a wrong site, so it leaves out clusters of vacancies. This is diffusion through the perfect lattice, while in a real film grain boundaries are often much faster.", "definitions": "The migration barrier is the highest saddle of the lowest path found on which the guest can travel without end, over the defect's lowest form. The pair has to travel as a whole, so the vacancy must also get round the guest, or leave it and come back. A binding energy is positive where the two attract. The activation energies are the highest saddle over the lone guest on its site, with and without the cost of making the vacancy, and hold at low temperature while few guests are paired. But where a vacancy costs less than the binding energy, most guests on these sites are paired in equilibrium, so the one with equilibrium vacancies counts from the pair, and equals the migration barrier. Clusters aren't allowed for. A guest that prefers another sort of site has to pay that difference too. A removed host atom joins the host. A relaxation volume is by how much the defect would swell a free crystal, and directions are on the conventional cell's three axes.", "known_errors": "Against measurements, the main method's activation energies were 7% off on average (0.23 eV, and at worst 32% too low, for Pt in Pt) for self-diffusion in 9 metals, and 6% off on average (0.22 eV, and at worst 17% too high, for Al in Zr) for 14 solutes in Ni, W, Ti and Zr. Differences between guests in one host were off by 0.28 eV, which is 74% of their mean size, and 10 of the 11 over 0.3 eV had the right sign. That misses our mark for the differences. The barrier wasn't checked apart from the other terms. In tests, a final mesh 1.6 times as dense moved 9 barriers by 0.01 eV on average (0.4% of their size, and 0.03 eV at most), and 21 vacancies' formation energies by 0.03 eV on average (1.4% of their size, and 0.13 eV at most). Cells of twice the size moved 14 barriers by 0.09 eV on average (3.0% of their size, and 0.39 eV at most), and 12 vacancies' formation energies by 0.07 eV on average (2.3% of their size, and 0.29 eV at most). VASP in our DFT code's place moved 7 barriers by 0.01 eV on average (0.3% of their size, and 0.02 eV at most), and 4 vacancies' formation energies by 0.01 eV on average (0.3% of their size, and 0.02 eV at most). The search can miss a lower path or form. Of 53 routes that a test searched again, twice as hard and with other potentials, 4 ended with a saddle or a resting form over 0.1 eV lower, and 2 with one that much higher, by up to 23% of the barrier. Binding energies are less sure in proportion. The denser mesh moved 7 of them by 0.03 eV on average (9% of their size, and 0.06 eV at most), and the larger cells moved 10 by 0.04 eV (10%, and 0.14 eV at most).", "host": {"name": "Al", "structure": "face-centred cubic", "space_group": "Fm-3m (225)", "r²SCAN lattice constants, Å": [3.995, 3.995, 3.995], "r²SCAN bulk modulus, GPa": 91, "supercell": "108 sites, at least 11.98 Å from their images"}, "values": {"migration barrier, eV": {"r²SCAN": 2.38, "PBEsol": 2.11, "RPBE": 1.95, "optB86b-vdW": 1.96}, "vacancy's formation energy, eV": {"r²SCAN": 0.73, "PBEsol": 0.69, "RPBE": 0.55, "optB86b-vdW": 0.52}, "activation energy with equilibrium vacancies, eV": {"r²SCAN": 3.14, "PBEsol": 2.85, "RPBE": 2.55, "optB86b-vdW": 2.53}, "binding energy of the lowest pair, eV": {"r²SCAN": -0.03, "PBEsol": -0.05, "RPBE": -0.05, "optB86b-vdW": -0.05}, "activation energy at a fixed concentration of vacancies, eV": {"r²SCAN": 2.4, "PBEsol": 2.16, "RPBE": 2.0, "optB86b-vdW": 2.01}, "r²SCAN binding energy of a pair 4.89 Å apart, eV": -0.03, "the path's highest hop that moves the guest": {"in which": "the guest moves 3.12 Å", "its top over the lowest pair, eV": {"r²SCAN": 2.38, "PBEsol": 2.11, "RPBE": 1.95, "optB86b-vdW": 1.96}}, "directions": "That barrier is for travel in all three dimensions.", "agreement": "r²SCAN, PBEsol, RPBE and optB86b-vdW put the migration barrier from 1.95 to 2.38 eV, a spread of 18% of r²SCAN's value."}, "rates": {"about": "Each is log₁₀ of a rate in s⁻¹, as ν exp(−E/kT) with that functional's energy. ν is 2.5 THz, the frequency in a sine-shaped well of the limiting hop's r²SCAN height, length and mass. That leaves out the entropy and the number of equivalent hops, which can add two or more decades, and an error of 0.1 eV is 0.75 decades at 400 °C.", "one pair's passages over the highest saddle": {"100 °C": {"r²SCAN": -19.7, "PBEsol": -16.1, "RPBE": -13.9, "optB86b-vdW": -14.1}, "400 °C": {"r²SCAN": -5.4, "PBEsol": -3.4, "RPBE": -2.2, "optB86b-vdW": -2.3}, "800 °C": {"r²SCAN": 1.2, "PBEsol": 2.5, "RPBE": 3.2, "optB86b-vdW": 3.2}}, "one guest atom's, with equilibrium vacancies": {"100 °C": {"r²SCAN": -29.9, "PBEsol": -26.1, "RPBE": -22.0, "optB86b-vdW": -21.8}, "400 °C": {"r²SCAN": -11.1, "PBEsol": -8.9, "RPBE": -6.7, "optB86b-vdW": -6.6}, "800 °C": {"r²SCAN": -2.3, "PBEsol": -1.0, "RPBE": 0.4, "optB86b-vdW": 0.5}}}, "the lowest form, in r²SCAN": {"form": "The guest is on a site of Al, 0.15 Å from its centre. Empty site: Al (3.0 Å from the guest).", "guest's nearest atoms' distances, Å": {"Al": [2.65, 2.7, 2.7, 2.7, 2.7, 2.74, 2.74, 2.74, 2.74, 2.76, 2.77]}, "guest's moment, μB": 0.0, "relaxation volume, Å³": -12.2, "atoms around the guest (x y z from it, Å)": "Al -1.87 0.00 -1.87; Al 0.10 1.95 -1.86; Al -1.86 1.95 0.10; Al 0.10 -1.96 -1.86; Al -1.86 -1.96 0.10; Al 2.04 1.82 0.16; Al 0.16 1.82 2.04; Al 2.04 -1.82 0.16; Al 0.16 -1.82 2.04; Al 2.04 0.00 -1.87; Al -1.87 0.00 2.04"}, "the highest saddle, in r²SCAN": {"on a hop in which": "the guest moves 3.12 Å", "guest's nearest atoms' distances, Å": {"Al": [2.43, 2.43, 2.53, 2.53, 2.62, 2.63]}, "guest's moment, μB": 0.0, "relaxation volume, Å³": -3.7, "atoms around the guest (x y z from it, Å)": "Al -0.63 -2.26 0.63; Al -0.62 2.26 0.62; Al -0.52 0.01 2.47; Al -2.47 0.01 0.52; Al 1.31 -1.85 -1.31; Al 1.31 1.87 -1.31; Al -2.43 -1.93 -1.46; Al 1.46 -1.93 2.44; Al 1.47 1.96 2.45; Al -2.45 1.96 -1.47"}, "path": {"about": "Energies here are r²SCAN's with the quicker settings, over form A, which is the lowest with the final ones. These hops can be repeated without end, and each round advances the guest by 1.41 Å along [1 -1 0] on average.", "forms": {"A": {"energy, eV": 0.0, "form": "The guest is on a site of Al, 0.15 Å from its centre. Empty site: Al (3.0 Å from the guest)."}, "B": {"energy, eV": -0.03, "form": "The guest is on a site of Al, 0.04 Å from its centre. Empty site: Al (4.9 Å from the guest)."}}, "hops": [{"from": "B", "to": "A", "in which": "an atom of Al moves 2.79 Å", "top, eV": 0.81}, {"from": "A", "to": "A", "in which": "the guest moves 3.12 Å", "top, eV": 2.44}, {"from": "A", "to": "B", "in which": "an atom of Al moves 2.79 Å", "top, eV": 0.81}]}, "run_times": ["r²SCAN relaxation of the perfect supercell, in our DFT code (108 atoms): 19 s on 16 vCPUs (AMD EPYC).", "r²SCAN single points at the full cutoff, on the fine mesh with a search for lower electronic states, and on the coarse mesh, in our DFT code, 6 runs (107 to 108 atoms): 20 to 26 s each on one H100.", "single points in PBEsol, RPBE, optB86b-vdW, in our DFT code, 4 runs (107 to 108 atoms): 10 to 16 s each on one H100.", "relaxations of a reference crystal or molecule in each functional, in our DFT code, 4 runs (1 to 2 atoms): 6 to 20 s each on 8 vCPUs (AMD EPYC).", "a search for forms and paths with the learned potential PET-MAD-S 1.6, which only proposes structures (107 atoms): 524 s on 8 vCPUs (Intel Xeon).", "a stretch of the search for the lowest path, which is many r²SCAN relaxations and elastic bands, in our DFT code (107 atoms): 46 s on one H100.", "a search for single sites' forms with the learned potential PET-MAD-S 1.6, which only proposes structures, 2 runs (107 to 108 atoms): 61 to 176 s each on 4 vCPUs (AMD EPYC).", "r²SCAN relaxations of one site, in our DFT code, 2 runs (107 to 108 atoms): 16 to 68 s each on 8 vCPUs (AMD EPYC, AMD EPYC 9755)."]}